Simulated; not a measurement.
{"formula": "C8H10BrN3O2", "space_group": "Cc", "property": "spin–orbit splittings at the band edges", "method": {"name": "r²SCAN with spin–orbit coupling", "program": "dft", "known_error": "In our tests on 11 semiconductors with no atom heavier than tellurium, r²SCAN's split-off energies were typically 5% under the measured ones (in Carrier and Wei, arXiv:cond-mat/0403409), while its gaps are usually too narrow, and its spin splittings have had only one test against measurement (Sakano et al., arXiv:1205.3005)."}, "notes": ["The bands, and so the gap, were made self-consistent with spin–orbit coupling, with no atom moved.", "Coordinates of k are in the reciprocal axes of the conventional cell.", "The remaining notes are on the crystal's structure and ground state.", "In a crystal of molecules, the gap in r²SCAN+rVV10 was typically 35 to 45% narrower than by G₀W₀ in our tests."], "structure": {"cell": {"a": 5.008, "b": 28.739, "c": 6.796, "beta": 110.17}, "sites": [["C", "4a", 0, 0.0145, 0], ["C", "4a", 0.0194, 0.1913, 0.9955], ["C", "4a", 0.1848, 0.1726, 0.8871], ["C", "4a", 0.2417, 0.1255, 0.9016], ["C", "4a", 0.2404, 0.05, 0.0601], ["C", "4a", 0.4114, 0.3382, 0.612], ["C", "4a", 0.4473, 0.2579, 0.4902], ["C", "4a", 0.4807, 0.3847, 0.626], ["H", "4a", 0.109, 0.3065, 0.9818], ["H", "4a", 0.2659, 0.1937, 0.7878], ["H", "4a", 0.3037, 0.0375, 0.5864], ["H", "4a", 0.2812, 0.325, 0.6974], ["H", "4a", 0.3384, 0.2607, 0.9778], ["H", "4a", 0.3696, 0.1093, 0.8203], ["H", "4a", 0.3622, 0.0469, 0.228], ["H", "4a", 0.3875, 0.0429, 0.9775], ["H", "4a", 0.4127, 0.4087, 0.7213], ["H", "4a", 0.449, 0.4445, 0.021], ["O", "4a", 0.2164, 0.2458, 0.5021], ["O", "4a", 0.2476, 0.4746, 0.4296], ["N", "4a", 0.0936, 0.0294, 0.5351], ["N", "4a", 0.144, 0.2716, 0.9751], ["N", "4a", 0.1446, 0.0981, 0.0224], ["Br", "4a", 0.1025, 0.3878, 0.0173]], "relaxed_in": "r²SCAN+rVV10", "starting_structure": "a measured one from the Crystallography Open Database"}, "values": {"r²SCAN_gap_without_the_coupling_eV": 2.35, "r²SCAN_gap_with_the_coupling_eV": 2.3, "valence_top_at": "zone-boundary point k = (0.5, 0.5, 0)", "conduction_bottom_at": "near k = (0.5, 0, −0.29)", "valence_spin_splitting_meV": 0, "valence_spin_splitting_coefficient_α_eV_Å": "under 0.05", "conduction_spin_splitting_meV": 1}, "ground_state": {"method": "r²SCAN+rVV10", "program": "dft", "energy_above_hull_meV_per_atom": 182, "magnetic_order": "none"}, "notes_on_the_results": {"notes": ["Without the coupling, neither edge is a threefold level that lies clear of the other bands, so no split-off energy is given.", "Spins at the valence edge: the band's two branches lie within 1 meV of each other. Near the zone-boundary point k = (0.5, 0.5, 0) they have no splitting that is linear in k, or one with a coefficient under 0.05 eV Å. The fit gives about 0.022, which is too small to be resolved here.", "Spins at the conduction edge: the band's two branches lie within 1 meV of each other. The edge is a valley away from the k-points at which time reversal makes them meet, so it has no linear coefficient."]}, "run_times": {"this_property": ["r²SCAN single point, 2 runs (48 atoms): 13 s (30 k-points) and 32 s (120 k-points) on 16 vCPUs.", "r²SCAN single point with band energies, 3 runs (48 atoms, 30 k-points): from 14 s (bands at 15 k-points) to 37 s (bands at 63 k-points) on 16 vCPUs, summing to 66 s.", "r²SCAN+SOC single point with band energies (48 atoms, 30 k-points, with a search for the band edges over many further k-points): 93 s on 16 vCPUs (AMD EPYC).", "Together these used 54 vCPU-minutes."]}}